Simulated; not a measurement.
{"formula": "MgAl2TiO6", "space_group": "R3", "property": "point defect", "of": {"defect": "Ga on Ti's site"}, "method": {"name": "HSE06 supercell at one k-point, with the atoms held where r²SCAN left them after a search in PBEsol, and corrected for its size", "program": "VASP 6.6.1, with our DFT code for the band gap and the permittivities, and pydefect 0.10.1 for the correction", "known_error": "Only two deep acceptors' levels were checked, which were 0.06 and 0.13 eV deeper than measured; it binds localised holes less deeply than our study in r²SCAN, by up to 2 eV in the widest gaps."}, "notes": ["Charges from +1 to −1 were calculated, in a supercell of 80 atoms whose images lie 9.8 Å apart. There, at one mean-value k-point, away from Γ, VASP relaxed eleven defect structures with PBEsol, and then, with r²SCAN, the best at each charge that the defect held. A relaxation stops, often at its first step in the second functional, once it is predicted to gain under 4 meV more in the first or 8 meV in the second, and that gain is counted. One that runs out of steps may have up to 50 meV left. The size correction (after Kumagai and Oba) uses a static permittivity of 13.8 to 15.0 by axis.", "This Ga has no valence electron left to give once the defect's charge is −1, so at +1 the further holes are on the host's atoms. Only the nearest neighbours are listed, so longer bonds may be left out.", "The remaining notes are on the crystal's structure and ground state.", "In a wide-gap oxide of Ti, V, Nb, Ta, Mo or W, the gap in r²SCAN is typically 0 to 15% below the measured edge of absorption, by our tests."], "caution": "Some of these results are doubtful; see the notes after them.", "structure": {"cell": {"a": 4.918, "c": 13.263}, "sites": [["Mg", "3a", 0, 0, 0], ["Al", "3a", 0, 0, 0.2132], ["Al", "3a", 0, 0, 0.7088], ["Ti", "3a", 0, 0, 0.5036], ["O", "9b", 0.03, 0.3474, 0.7814], ["O", "9b", 0.0552, 0.7004, 0.2782]], "relaxed_in": "r²SCAN", "starting_structure": "a calculated one from the Alexandria database"}, "values": {"host_band_gap_eV": 5.24, "stable_charges": [1, 0, -1], "further_charges_may_be_stable": true, "transition_levels": [{"charges": "+1/0", "above_valence_band_eV": 0.36, "below_conduction_band_eV": 4.88}, {"charges": "0/-1", "above_valence_band_eV": 0.91, "below_conduction_band_eV": 4.33}]}, "ground_state": {"method": "r²SCAN", "program": "our DFT code", "energy_above_hull_meV_per_atom": 46, "magnetic_order": "none"}, "notes_on_the_results": {"notes": ["VASP then ran HSE06 on four of the defect's structures and on the perfect cell, with the atoms held. Those are the states that were stable in r²SCAN or might become so, and the hybrid hasn't tested any other charge. The valence-band top is the perfect cell's highest level, moved by r²SCAN's step from its k-point to the true top, and the gap of 5.2 eV is HSE06's by our DFT code.", "As the Fermi level rises through the gap, the defect's charge goes from +1 to 0, then −1. (+1/0) lies 0.36 eV above the valence-band top and 4.88 eV below the conduction-band bottom. (0/−1) lies 0.91 eV above the valence-band top and 4.33 eV below the conduction-band bottom.", "Counting from the valence-band top, the study from r²SCAN's energies, in the same gap, has (0/−1) at 1.50 eV. That study's energy at a charge of 0 isn't plain r²SCAN's, whose self-interaction tends to spread a carrier. The trapped hole's energy is taken from its orbital, as calculated in the same structure without that carrier.", "At a charge of −1, it has 6 O at 1.94 to 2.06 Å, where Ti had 6 O at 1.90 to 2.04 Å. At a charge of 0, with one unpaired electron and 70% of the atoms' spin on one O, it has 5 O at 1.86 to 2.05 Å, where Ti had 6 O at 1.90 to 2.04 Å (of which 1 O is now 2.39 Å away). At a charge of +1, it has 6 O at 1.82 to 2.15 Å, where Ti had 6 O at 1.90 to 2.04 Å, and lies 0.3 Å off the site, and 2 O atoms have moved 0.7 Å off their sites, and two O have formed a bond of 1.56 Å.", "At a charge of +1, HSE06 leaves a force of 0.8 eV/Å, net of any in the perfect cell, on an atom, so that state might gain up to some tenths of an eV by relaxing. With self-interaction taken out, the study in r²SCAN traps a hole 1.50 eV from the valence-band top, at a charge of 0. Methods can differ by half an eV or more on such a carrier, even on one structure.", "No starting structure put a second hole into the first one's distortion, so a state with two may lie lower than any here, which would deepen its level or add one.", "In the study in r²SCAN, the last hole at a charge of +1 is bound hardly more deeply, if at all, than one that traps itself in the perfect crystal, which gains 0.71 eV with its self-interaction avoided. So it may belong or pass to the host, and that charge may not be stable. In such a compound of Ti, HSE06's gap may be too wide as well as too narrow, and the levels' depths err with it."]}, "run_times": {"this_property": ["Our DFT code, r²SCAN single point (10 atoms, 100 k-points): 6 s on 4 vCPUs (Intel Xeon).", "Our DFT code, HSE06 single point with band energies (10 atoms, 4×4×4 k-mesh, bands at 2 k-points): 18 s on 16 vCPUs (Intel Xeon).", "Our DFT code, r²SCAN single point with band energies (10 atoms, 6×6×6 k-mesh, bands at 4 k-points): 11 s on 4 vCPUs (Intel Xeon).", "Our DFT code, r²SCAN DFPT Γ-point phonons, permittivity and Born charges with their ground state (10 atoms, 100 k-points, further k-points of its own for the field's response): 15 s on 16 vCPUs (Intel Xeon).", "pydefect, finite-size charge corrections, 19 runs: 2 to 3 s each on 4 vCPUs (AMD EPYC), summing to 39 s.", "Its runs, timed or not, include those on the perfect crystal, and the semilocal search for the defect's structures."]}}